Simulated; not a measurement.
{"formula": "Ni2I3Cl", "space_group": "C2/m", "property": "magnetic ground state among collinear orders", "method": {"name": "r²SCAN+U+rVV10 (U = 2.4 eV on Ni)", "program": "dft", "known_error": "On oxides and halides with a U in our tests, it told rightly whether a magnet has a net moment or is an antiferromagnet in 158 of 184, missed measured ordered moments by 0.3 μB on average, and gave an order to 10 of 11 that really have none. Its competing phases and elements may have used any of our builds. Put on one zero, their energies agreed within 0.13 meV per atom in nine of ten, but about one magnetic run in fifty ended in another state."}, "notes": ["The moments are spins alone, and a site's is that within a sphere whose radius is about 0.4 of its atom's shortest bond.", "A label such as Ni1 counts that element's sites, in the structure's order.", "The values with spin–orbit coupling rest on a further run, with no atom moved and the spins started along c. All the others leave it out.", "In our tests on five chlorides and bromides, the gap in r²SCAN with a U was up to 1.5 eV too narrow."], "caution": "Some of these results are doubtful; see the notes after them.", "structure": {"cell": {"a": 17.169, "b": 3.856, "c": 13.145, "beta": 128.29}, "sites": [["Ni", "4i", 0.2411, 0, 0.1209], ["Ni", "4i", 0.2572, 0, 0.6348], ["I", "4i", 0.1213, 0, 0.1887], ["I", "4i", 0.3648, 0, 0.5398], ["I", "4i", 0.3696, 0, 0.0671], ["Cl", "4i", 0.1698, 0, 0.7265]], "relaxed_in": "r²SCAN+U+rVV10 (U = 2.4 eV on Ni)", "starting_structure": "a calculated one from the Alexandria database"}, "values": {"magnetic_order": "antiferromagnetic", "kind_of_order_is_decided_in_this_method": true, "net_moment_μB_per_formula_unit": 0.0, "site_moments_μB": {"Ni1": [1.57, -1.57], "Ni2": [1.54, -1.54], "I1": [0.14, -0.14], "I2": [0.15, -0.15], "I3": [0.15, -0.15], "Cl": [0.13, -0.13]}, "with_spin_orbit": {"sizes_of_spin_moments_μB": {"Ni": 1.55, "I": 0.15}}, "without_it_on_the_same_k_points": {"sizes_of_spin_moments_μB": {"Ni": 1.56, "I": 0.15}}, "list_of_orders": [{"order": "the ground state's order (spins opposed in none of the Ni1–Ni2 pairs at 3.73 Å, none of the Ni1–Ni1 pairs at 3.89 Å, none of the Ni2–Ni2 pairs at 3.91 Å and all of the Ni1–Ni1 pairs at 6.82 Å)", "energy_meV_per_magnetic_atom": -4.6}, {"order": "spins opposed in none of the Ni1–Ni2 pairs at 3.73 Å, none of the Ni1–Ni1 pairs at 3.89 Å, all of the Ni2–Ni2 pairs at 3.91 Å and all of the Ni1–Ni1 pairs at 6.82 Å", "energy_meV_per_magnetic_atom": -2.6}, {"order": "spins opposed in all of the Ni1–Ni2 pairs at 3.73 Å, none of the Ni1–Ni1 pairs at 3.89 Å, none of the Ni2–Ni2 pairs at 3.91 Å and all of the Ni1–Ni1 pairs at 6.82 Å", "energy_meV_per_magnetic_atom": -2.1}, {"order": "parallel spins", "energy_meV_per_magnetic_atom": 0}]}, "ground_state": {"method": "r²SCAN+U+rVV10", "program": "dft", "energy_above_hull_meV_per_atom": 31}, "notes_on_the_results": {"notes": ["By their coarse meshes of k-points, the list's energies can be several meV off.", "Spins are parallel out to 6.71 Å, and opposed in all of the Ni1–Ni1 pairs at 6.78 Å and in all of the Ni1–Ni2 pairs at 6.91 Å. The spins form alternating (100) layers, 6.7 Å apart.", "This is the lowest state found from 32 collinear starts. The list's distances and energies, per Ni, are from rougher runs with fewer k-points, on the structure relaxed from parallel spins. With the two compared states relaxed and with the full k-points, this state lies 4.8 meV per Ni below parallel spins. The list leaves out further states, from −2.1 up."]}}